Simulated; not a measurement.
{"formula": "BaZn3Ge2", "space_group": "C2/m", "property": "band gap", "method": {"name": "HSE06, without phonons or spin–orbit coupling", "program": "dft", "known_error": "In our tests HSE06 closed several narrow gaps, of up to 0.3 eV, and an optical one of 0.75 eV. A zero can also be false where the real crystal has a lower symmetry."}, "values": {"band_gap_eV": 0.0}, "structure": {"cell": {"a": 16.336, "b": 4.251, "c": 7.867, "beta": 113}, "sites": [["Ba", "4i", 0.1492, 0, 0.0665], ["Zn", "4i", 0.0417, 0, 0.3841], ["Zn", "4i", 0.321, 0, 0.5602], ["Zn", "4i", 0.4097, 0, 0.3448], ["Ge", "4i", 0.1928, 0, 0.6685], ["Ge", "4i", 0.4846, 0, 0.8166]], "relaxed_in": "r²SCAN", "starting_structure": "a calculated one from the Alexandria database"}, "ground_state": {"method": "r²SCAN", "program": "dft", "energy_above_hull_meV_per_atom": 78, "band_gap_eV": 0.0, "magnetic_order": "none"}, "run_times": {"this_property": ["HSE06 single point with band energies (12 atoms, 80 k-points, bands at 12 k-points): 24 s on 16 vCPUs (AMD EPYC)."]}}